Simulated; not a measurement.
{"formula": "CsTlCoCl6", "space_group": "C2", "property": "magnetic ground state among collinear orders", "method": {"name": "r²SCAN+U+rVV10 (U = 2.3 eV on Co)", "program": "dft", "known_error": "On oxides and halides with a U in our tests, it told rightly whether a magnet has a net moment or is an antiferromagnet in 158 of 184, missed measured ordered moments by 0.3 μB on average, and gave an order to 10 of 11 that really have none. Its competing phases and elements may have used any of our builds. Put on one zero, their energies agreed within 0.13 meV per atom in nine of ten, but about one magnetic run in fifty ended in another state."}, "notes": ["The moments are spins alone, and a site's is that within a sphere whose radius is about 0.4 of its atom's shortest bond.", "A label such as Cl1 counts that element's sites, in the structure's order.", "The values with spin–orbit coupling rest on a further run, with no atom moved and the spins started along c. All the others leave it out.", "The crystal's structure is within 0.1 Å of space group P312.", "In our tests on five chlorides and bromides, the gap in r²SCAN with a U was up to 1.5 eV too narrow."], "caution": "Some of these results are doubtful; see the notes after them.", "values": {"magnetic_order": "antiferromagnetic", "kind_of_order_is_decided_in_this_method": false, "net_moment_μB_per_formula_unit": 0.0, "site_moments_μB": {"Co": [2.68, -2.68], "Cl1": [0.03, -0.03], "Cl2": [0.03, -0.03], "Cl3": [0.03, -0.03]}, "with_spin_orbit": {"sizes_of_spin_moments_μB": {"Co": 2.68}}, "without_it_on_the_same_k_points": {"sizes_of_spin_moments_μB": {"Co": 2.68}}, "list_of_orders": [{"order": "the ground state's order (spins opposed in all of the Co–Co pairs at 6.50 Å, half at 6.54 Å and none at 7.77 Å)", "energy_meV_per_magnetic_atom": -0.3}, {"order": "spins opposed in all of the Co–Co pairs at 6.50 Å, half at 6.54 Å and all at 7.77 Å", "energy_meV_per_magnetic_atom": -0.3}, {"order": "spins opposed in none of the Co–Co pairs at 6.50 Å, all at 6.54 Å and none at 7.77 Å", "energy_meV_per_magnetic_atom": -0.2}, {"order": "spins opposed in none of the Co–Co pairs at 6.50 Å, all at 6.54 Å and all at 7.77 Å", "energy_meV_per_magnetic_atom": -0.2}, {"order": "parallel spins", "energy_meV_per_magnetic_atom": 0}]}, "structure": {"cell": {"a": 6.498, "b": 11.343, "c": 7.767, "beta": 90.01}, "sites": [["Cs", "2a", 0, 0, 0], ["Tl", "2b", 0, 0.3339, 0.5], ["Co", "2b", 0, 0.6667, 0.5], ["Cl", "4c", 0.1252, 0.5086, 0.6892], ["Cl", "4c", 0.1687, 0.8119, 0.6859], ["Cl", "4c", 0.1947, 0.1791, 0.6857]], "relaxed_in": "r²SCAN+U+rVV10 (U = 2.3 eV on Co)", "starting_structure": "a calculated one from the Alexandria database"}, "ground_state": {"method": "r²SCAN+U+rVV10", "program": "dft", "energy_above_hull_meV_per_atom": 40}, "notes_on_the_results": {"notes": ["By their coarse meshes of k-points, the list's energies can be several meV off.", "The lowest orders that were compared lie within 1 meV per magnetic atom of each other, so in this method the crystal would order only below about 10 K, if at all, unless other pairs of spins couple more strongly.", "The magnetic order is undecided, since the lowest states are too close to rank with confidence. One of them has a net moment of 3.0 μB per formula unit, and the values are for another. Spins are opposed in all of the Co–Co pairs at 6.50 Å and in half at 6.54 Å. The spins form alternating (110) layers, 5.6 Å apart. With its spins parallel, the net moment is 3.00 μB per formula unit, which counts the spin outside the spheres too.", "This is the lowest state found from seven collinear starts. The list's distances and energies, per Co, are from rougher runs with fewer k-points, on the structure relaxed from parallel spins. With the full k-points, and relaxed only where that promised a gain, this state lies 0.3 meV per Co below parallel spins. Relaxing this order promised next to no gain, so its structure is the one to which the parallel start relaxed. The list leaves out further states, from 0.0 up.", "The electrons with a U may settle in several states, and this is the lowest that a search found in this cell."]}}